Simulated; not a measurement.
{"formula": "MgAs2Te4", "space_group": "R-3m", "property": "relaxed structure and formation energy", "method": {"name": "r²SCAN+rVV10", "program": "dft", "known_error": "On layered crystals in our tests, it missed measured formation enthalpies by 0.08 eV per atom and volumes by 1.9% on average. Its competing phases and elements may have used any of our builds. Put on one zero, their energies agreed within 0.13 meV per atom in nine of ten, but about one magnetic run in fifty ended in another state."}, "notes": ["A learned potential took the relaxation's first steps, and DFT finished it. No distortion of lower symmetry was looked for, except any that an order of spins or orbitals brings, so the crystal may be unstable against one.", "The values with spin–orbit coupling rest on a further run, with no atom moved. All the others leave it out.", "The hull is built from a list of measured and predicted phases of these elements, in the same method. Most of those were relaxed by a learned potential and then loosely by DFT, which in a few left the potential's cell as it was.", "A label such as Te1 counts that element's sites, in the structure's order.", "The formation energy is relative to hcp Mg, grey As and trigonal Te.", "Our list of phases has no other structure of this formula, so none was compared.", "Without spin–orbit coupling, a narrow gap in r²SCAN+rVV10 of a compound of Sb, Te, Hg or Tl can be too wide as well as too narrow."], "structure": {"cell": {"a": 4.106, "c": 40.143}, "sites": [["Mg", "3a", 0, 0, 0], ["As", "6c", 0, 0, 0.423], ["Te", "6c", 0, 0, 0.1276], ["Te", "6c", 0, 0, 0.2904]], "relaxed_in": "r²SCAN+rVV10", "before_relaxation": {"source": "a calculated one from the Alexandria database", "space_group": "R-3m", "cell": {"a": 4.149, "c": 41.12}, "sites": [["Mg", "3a", 0, 0, 0], ["As", "6c", 0, 0, 0.4214], ["Te", "6c", 0, 0, 0.1252], ["Te", "6c", 0, 0, 0.291]]}}, "values": {"formation_energy_eV_per_atom": -0.255, "energy_above_hull_meV_per_atom": 55, "cohesive_energy_eV_per_atom": 2.82, "band_gap_eV": 0.78, "gap_is_direct": false, "least_direct_gap_eV": 0.88, "density_g_per_cm3": 5.82, "volume_Å3_per_atom": 27.91, "magnetic_order": "none", "formation_energy_with_spin_orbit_eV_per_atom": -0.25, "band_gap_with_spin_orbit_eV": 0.71, "least_direct_gap_with_spin_orbit_eV": 0.71, "dimensions_of_bonding": 2, "is_polar": false, "nearest_neighbours_Å": {"As–Te": 2.82, "Mg–Te": 2.93}, "neighbours": {"Mg": "6 Te at 2.93 Å [MgTe₆ octahedron]", "As": "6 Te (3 at 2.82 and 3 at 3.02 Å)", "Te1": "3 As at 2.82 Å", "Te2": "3 Mg at 2.93 Å and 3 As at 3.02 Å"}, "lowest_mixture_of_other_formulas": [{"formula": "As2Te3", "space_group": "C2/m", "share_of_atoms": 0.476, "formation_energy_eV_per_atom": -0.007, "structure_is_from": "the Materials Project"}, {"formula": "MgTe2", "space_group": "Pa-3", "share_of_atoms": 0.429, "formation_energy_eV_per_atom": -0.716, "structure_is_from": "the Materials Project"}, {"formula": "As", "share_of_atoms": 0.095}], "energy_above_that_mixture_meV_per_atom": 55}, "notes_on_the_results": {"notes": ["Through its 3 As, each Te shares edges with 3 Te, and corners with 9 Te (Te–As–Te 86 to 174°). That count leaves out Mg.", "The strongest bonds, judged by their lengths, form layers, and the shortest contact between those is Te–Te at 3.93 Å.", "No moments survive from a start with parallel spins.", "The band gap is indirect, from a point near k = (0.02, 0.07, 1.22) to a point near k = (0, 0.45, 0.03). The least direct gap lies at Γ. Here k is in the reciprocal axes of the conventional cell."]}, "run_times": {"relaxation_and_ground_state": ["The learned potential PET-MAD, first guess at the structure, which DFT may not use (7 atoms): 21 s on 4 vCPUs (AMD EPYC).", "r²SCAN+rVV10 single point, 2 runs (7 atoms): 7 s (100 k-points) and 12 s (64 k-points, spin-polarised) on 4 vCPUs (AMD EPYC).", "r²SCAN+rVV10 relaxation (7 atoms, 98 k-points, 7 steps): 17 s on 4 vCPUs (AMD EPYC).", "r²SCAN+rVV10 relaxation (7 atoms, 256 k-points, 6 steps): 13 s on 16 vCPUs (AMD EPYC).", "r²SCAN+rVV10 single point with band energies, 3 runs (7 atoms, 128 k-points): from 10 s (bands at 37 k-points) to 22 s (bands at 89 k-points) on 4 vCPUs (AMD EPYC), summing to 49 s.", "r²SCAN+rVV10+SOC single point with band energies (7 atoms, 100 k-points, bands at 11 k-points): 7 s on 16 vCPUs (AMD EPYC).", "Together these used 12 vCPU-minutes."]}}